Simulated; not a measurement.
{"step": "RuH(PF3)4* → Ru(PF3)4* + H*", "face": "Ru(0001)", "about": "Part of a network of reactions for the thermal atomic layer deposition of Ru on itself. The slab was cut from the crystal at rev-vdW-DF2's lattice (a = 2.711, c = 4.276 Å), and is 6.4 Å thick, with its lowest 50% of atoms held. In rev-vdW-DF2's tests of this slab with Cl, CO and an adatom, a finer k-mesh than the energies' moved an energy of adsorption by up to 0.01 eV (0.5%), a wider cell (where the site was the same) by 0.01 eV (0.6%), and more held layers by 0.07 eV (3.3%), where the percentages are of those energies' mean size.", "method": "Plane-wave PAW DFT in our DFT code. rev-vdW-DF2 made the structures and vibrations, from starts that learned potentials proposed, and r²SCAN+rVV10, optB88-vdW and RPBE are single points on those structures. optB88-vdW is close kin to rev-vdW-DF2, so their agreement shows little, and RPBE has no dispersion, so it binds large fragments too weakly. A star marks what is adsorbed. Each fragment is alone in its cell on a clean face, where a film that grows is crowded and rough. Energies are electronic, with no zero-point energy unless they say so. The slab is Ru100, with its lowest 50 atoms held, in a cell of 1.59 nm² by 25 Å, with a dipole correction. Its k-mesh is 2×2 shifted for structures and 3×3 shifted for energies, which are extrapolated from a Gaussian smearing of 0.2 eV. Each energy had a search for lower electronic states. rev-vdW-DF2's also tested for a magnet, and the other methods have spin only where it found one. Wavenumbers are with the slab held still, so by the reduced mass the stretch of a bond to one of its atoms is too low, by up to about half where that atom is much the lighter. Reactants and products are each at their lowest found, and apart, from runs that aren't among those timed here. Atoms count as bonded within 1.22 times the sum of their covalent radii plus 0.1 Å, and hollows of different stacking aren't told apart.", "search": "The learned potential PET-MAD began 54 scans and 120 guesses with the bonds half made, and refined the lowest, which it also tried at 72 other places. Another learned potential climbed from 32 copies of the lowest tops. DFT tried 3 of the lowest paths, and a lower one may exist. Moves between sites and conformers are taken to be faster than the step. One calculator jumped between all these structures, which is the likely cause of any warning on its trajectory's energy. This is a second and harder search, whose top is given in place of the first one's.", "known_errors": ["Against 15 barriers of small molecules on Ru, Rh, Ir and NiAl, derived from measurements (three are those of functionals that match molecular beams, one of them RPBE), the mean absolute error was 0.41 eV (46% of the mean size) in rev-vdW-DF2, 0.50 (55%) in r²SCAN+rVV10, 0.35 (39%) in optB88-vdW and 0.16 (18%) in RPBE. On average rev-vdW-DF2 put the 7 from the gas 0.56 eV (77%) too low, the 5 splittings on the surface 0.29 eV (31%) too low and the 3 recombinations 0.28 eV (22%) too high. In rev-vdW-DF2, 29 differences between them of over 0.2 eV (0.87 on average) were 58% off, and 86% had the right sign. So rev-vdW-DF2 missed our pass mark (0.2 eV and 25%, with differences under 50% off and 85% right in sign). RPBE met it. Trends between faces are barely tested. No measured case had a halogen, a precursor or a large ligand, or was on Mo or a silicide.", "In all 26 whole reactions that were checked against tabulated enthalpies (of metal halides, carbonyls and RuO₄), all four methods put the way from the gaseous precursor to the film too far uphill, by a mean 1.6 to 1.9 eV a molecule (47% to 57% of the mean size). Their spread doesn't show this error, and how it's shared among the steps is unknown.", "A random 162 steps were searched again on PET-MAD alone, about three times as hard and from another seed. In rev-vdW-DF2 its top was over 0.1 eV lower (about 14% of a typical barrier) in 24, and that much higher in 11. Only 10 of the lower ones were converged saddles that lead to the products, and those were at most 0.5 eV lower.", "As a test of the program alone, VASP made r²SCAN+rVV10 single points on the same structures for 1099 steps of smaller fragments without spin. Its barriers differed from our DFT code's by a mean 0.004 eV (0.6% of their mean size), and by at most 0.03."], "outcome": "The top is a saddle that was converged on DFT's forces, with a negative curvature along its mode. DFT relaxations from its two sides gave the structures before and after it. Those could stop at 0.05 eV/Å, so either may be a shelf and no true minimum. The Ru–H distance is already 2.10 Å in the minimum before this saddle, as such a bond is stretched in the reactant too.", "top_above_the_reactants_eV": {"r²SCAN+rVV10": 0.18, "optB88-vdW": 0.15, "RPBE": 0.19}, "reaction_energy_eV": {"rev-vdW-DF2": -0.23, "r²SCAN+rVV10": -0.22, "optB88-vdW": -0.26, "RPBE": -0.32, "range": "0.10 eV, 39% of their mean size (0.04 eV without RPBE)", "signs": "agree"}, "rates": {"about": "By transition-state theory, at kT/h over the highest in free energy of the top and the two sides, with no tunnelling, diffusion or count of equivalent paths. Where two fragments meet, a constant is per site, and is to be multiplied by both coverages. The adsorbate's atoms vibrate harmonically on a rigid slab, with imaginary modes and those under 50 cm⁻¹ raised to that, which understates the entropy of what is loosely bound.", "°C": [200, 300, 400], "forward": {"rev-vdW-DF2_zero_point_change_to_the_top_eV": -0.03, "rev-vdW-DF2_prefactor_over_the_top_at_300_°C_per_s": "1.4e+13", "log10_rate_constant_per_s": {"rev-vdW-DF2": [11.7, 12.0, 12.2], "r²SCAN+rVV10": [11.5, 11.8, 12.1], "optB88-vdW": [11.8, 12.1, 12.3], "RPBE": [11.3, 11.7, 12.0], "range": [0.5, 0.4, 0.3], "range_without_RPBE": [0.3, 0.3, 0.2]}}, "backward": {"rev-vdW-DF2_zero_point_change_to_the_top_eV": -0.04, "rev-vdW-DF2_prefactor_over_the_top_at_300_°C_per_s": "2.7e+12", "log10_rate_constant_per_s": {"rev-vdW-DF2": [8.6, 9.3, 9.8], "r²SCAN+rVV10": [8.6, 9.3, 9.8], "optB88-vdW": [8.4, 9.1, 9.7], "RPBE": [7.3, 8.3, 8.9], "range": [1.3, 1.0, 0.9], "range_without_RPBE": [0.2, 0.2, 0.1]}}}, "in_rev-vdW-DF2": {"apart": {"RuH(PF3)4*": "Ru to 3 Ru; F to 1 Ru (×2); P to 1 Ru (×2); H to 3 Ru", "Ru(PF3)4*": "Ru to 3 Ru; P to 1 Ru; F to 1 Ru", "H*": "H to 3 Ru"}, "along_the_path": {"before": {"parting_Ru1–H18_Å": 2.1, "bonded": "Ru to 3 Ru; F to 1 Ru (×2); P to 1 Ru (×2); H to 3 Ru"}, "top": {"eV_against_the_top_on_the_structures_mesh": 0.0, "parting_Ru1–H18_Å": 2.62, "bonded": "Ru to 3 Ru; F to 1 Ru (×2); P to 1 Ru (×2); H to 2 Ru"}, "after": {"eV_against_the_top_on_the_structures_mesh": -0.18, "parting_Ru1–H18_Å": 3.4, "bonded": "Ru to 3 Ru; F to 1 Ru (×2); P to 1 Ru (×2); H to 3 Ru"}}, "at_the_top": {"bonds_to_the_slab_Å": {"Ru1–Ru(s)": [2.68, 2.78, 2.82], "F6–Ru(s)": [2.14], "P7–Ru(s)": [2.33], "P15–Ru(s)": [2.33], "F17–Ru(s)": [2.14], "H18–Ru(s)": [1.76, 1.81]}, "own_bonds_Å": {"Ru1–P3": 2.18, "F2–P3": 1.58, "P3–F4": 1.6, "P3–F5": 1.6, "Ru1–P7": 2.4, "F6–P7": 1.81, "P7–F8": 1.6, "P7–F9": 1.61, "Ru1–P11": 2.25, "F10–P11": 1.57, "P11–F12": 1.57, "P11–F13": 1.57, "Ru1–P15": 2.41, "F14–P15": 1.6, "P15–F16": 1.6, "P15–F17": 1.81}, "bader_charge_e": -0.97, "bader_charges_e": {"Ru1": -0.03, "F2": -0.79, "P3": 2.32, "F4": -0.81, "F5": -0.81, "F6": -0.72, "P7": 1.92, "F8": -0.79, "F9": -0.79, "F10": -0.78, "P11": 2.44, "F12": -0.78, "F13": -0.78, "F14": -0.79, "P15": 1.94, "F16": -0.79, "F17": -0.72}, "work_function_eV": {"clean": 5.29, "with_it": 5.7}, "d_band_centre_of_the_bonded_atoms_when_clean_eV": -1.46, "largest_move_of_a_slab_atom_Å": 0.28, "wavenumbers_cm-1": "414i 27 38 53 59 60 66 71 84 89 93 98 108 125 159 163 175 176 181 187 194 197 204 223 243 245 267 297 325 330 342 350 361 364 371 372 379 384 484 494 509 516 728 736 742 755 776 778 794 847 850 859 1099 1254", "structure_Å": "Ru1 0.00 0.00 2.35; F2 -2.07 -1.07 4.63; P3 -1.82 -0.98 3.07; F4 -3.28 -0.44 2.72; F5 -2.11 -2.52 2.79; F6 -0.84 4.11 2.10; P7 -0.40 2.37 2.36; F8 0.61 2.95 3.45; F9 -1.79 2.34 3.18; F10 1.94 1.04 4.87; P11 0.60 0.33 4.50; F12 -0.36 1.16 5.43; F13 0.74 -0.93 5.43; F14 0.96 -2.83 3.16; P15 1.74 -1.66 2.37; F16 2.76 -1.14 3.48; F17 2.99 -2.95 2.11; H18 2.28 0.66 1.24; Ru(s) 1.71 -0.69 0.27; Ru(s) 0.26 1.80 0.20; Ru(s) -1.10 -0.65 -0.01; Ru(s) -1.06 4.12 -0.03; Ru(s) 3.05 -3.00 -0.03; Ru(s) 3.03 1.78 0.03"}}, "notes": ["Whatever has over nine atoms other than H is in a wider cell than the rest. Each energy is taken against its own cell's clean slab."], "run_times": ["a search for a fragment's poses with the learned potential PET-MAD (118 atoms): 4,184 s on 16 vCPUs (AMD EPYC).", "a search for a step's saddles with the learned potential PET-MAD (118 atoms): 3,260 s on 16 vCPUs (Intel Xeon).", "rev-vdW-DF2 search for a saddle and its ends in our DFT code, with the learned potential PET-MAD choosing the steps, 3 runs (118 atoms): 713 to 5,103 s each on 16 vCPUs (AMD EPYC, Intel Xeon).", "rev-vdW-DF2 relaxation of a slab in our DFT code (100 atoms): 82 s on 16 vCPUs (AMD EPYC).", "rev-vdW-DF2 single point on a slab in our DFT code, with a search for lower electronic states, 3 runs (100 to 118 atoms): 47 to 1,142 s each on 16 vCPUs (AMD EPYC, Intel Xeon).", "r²SCAN+rVV10 single point on a slab in our DFT code, with a search for lower electronic states, 2 runs (100 to 118 atoms): 266 to 809 s each on 16 vCPUs (AMD EPYC, Intel Xeon).", "optB88-vdW single point on a slab in our DFT code, with a search for lower electronic states, 2 runs (100 to 118 atoms): 78 to 155 s each on 16 vCPUs (AMD EPYC, Intel Xeon).", "RPBE single point on a slab in our DFT code, with a search for lower electronic states, 2 runs (100 to 118 atoms): 54 to 392 s each on 16 vCPUs (AMD EPYC, Intel Xeon).", "searches for saddles and their ends with a learned potential, and not DFT (118 atoms): 11 s on one shared H100.", "rev-vdW-DF2 relaxation of a held top in our DFT code, with the learned potential PET-MAD choosing the steps (118 atoms): 265 s on 16 vCPUs (Intel Xeon).", "rev-vdW-DF2 force constants of an adsorbate by finite differences in our DFT code, 3 runs (118 atoms): 1,768 to 2,843 s each on 16 vCPUs (Intel Xeon)."]}